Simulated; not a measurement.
{"what": "The least recoil energy that knocks AlCl off a surface, as in sputtering and in the ion step of plasma atomic layer etching", "surface": "bare Al(111), then modified (added Cl: 12 in the cell, or 14.5 per nm²)", "kick": "It's given to the group AlCl, led by its Al, with ligands that it shared with its neighbours, along the outward normal. All its atoms get the same velocity, whereas a real collision usually hits one. Of a recoil of the Al alone, only 43% would be the motion of the group as a whole, so its threshold could be quite different.", "series": "Other records change the material, its ending, the modifier, its coverage, the kicked atoms or the angle.", "method": "Born–Oppenheimer molecular dynamics in plane-wave PAW DFT, with r²SCAN in VASP, a cutoff of 400 eV and no dipole correction. It has a shifted 2×2 mesh, Gaussian smearing of 0.2 eV, whose free energy it follows, and the PAW files Al and Cl.", "search": "The kicked atoms are given one common velocity, and the rest start still, at 0 K. Velocity Verlet moves them on VASP's forces, with no thermostat and a time step that keeps each move under about 0.1 Å. As bonds stretch, the electrons are solved again from spin-polarised starts, and a lower state is taken. A trial near the threshold then goes back to about where that state became the lower. The energy that it still gains is added to the outward motion of the kicked atoms and their ligands. A trial ends once the leading atom has turned back, or has come clear, with whatever it carries, by 2.5 Å more than the covalent radii's sum and at least 4 Å, or by 0.8 Å less once it's over the whole slab and pulled by under 0.2 eV/Å. One that does neither in 1.6 ps or 700 steps, or that nears the slab's next image, counts as not leaving. One that is clear counts as leaving if it has energy to spare. That is its kinetic energy along the normal, less the binding that remains and the numerical drift of the total energy, of which a hot molecule, or one with atoms that weren't kicked, is charged only its rise's share. The binding comes from the slab and the fragment calculated apart, each neutral and as it stands. Kicks are tried until one that takes it off and one that doesn't lie within 6%. That assumes that a stronger kick never does less, which can fail where the atom runs into others or can take them with it. Where that seemed likely, a weaker kick was tried too.", "limits": "This is one site and one direction, and counts only the first flight. What leaves is taken to be neutral, and the electrons stay in their lowest state that was found. Their total spin is free to change, which a real flight may be too quick for, and would then cost more. There are no vibrations, which would spread the threshold, and no spin–orbit coupling, which would lower it for a heavy open-shell atom. It isn't the ion energy at which sputtering begins, since an ion passes on only part of its energy, and that has to be turned outwards.", "check_against_measurements": "Three thresholds in r²SCAN were checked against electron-beam damage. A threshold's largest part is the energy to free an atom, which was checked by 24 elements' cohesive energies, without zero-point or spin–orbit terms. In r²SCAN those are a mean of 0.36 eV (6%) off, and the differences between elements 0.51 eV (25%), of which 94% have the right sign. The three thresholds meet the marks that were set beforehand, but those differences miss theirs, of 20%, so a comparison between elemental solids is rough. Al's own cohesive energy is 3.61 eV, 6.5% over the measured one (Kittel, 2005). Its bonds to other elements weren't checked.", "slab": "Al₆₀Cl₁₂, over 83 Å². The slab was cut from the bulk crystal, with 5 atomic layers. The lowest 2 are held at the bulk's places. The modified layer is the lowest, in r²SCAN+rVV10 in our DFT code, of those that learned potentials proposed after 18,226 trial structures. A plasma leaves a layer that is less ordered, and often thicker. Its lattice is r²SCAN+rVV10's, from our DFT code. Its free atoms were relaxed in r²SCAN in VASP, to a largest force of 0.03 eV/Å.", "threshold_in_r²SCAN": {"no_threshold": "A kick of 10.72 eV lifted a chain or cluster that spans the cell. Every cell is kicked alike, so a lone recoil wouldn't do that, and this cell is too small to give its threshold."}, "the_kicked_atoms": {"about": "In r²SCAN, before the kick. Bonds are judged by distance, up to 1.25 times the covalent radii's sum, but none is counted between a compound's cations, and only one for an H on a non-metal. Bader's charges scatter by about 0.1 e between like atoms.", "kicked_mass_Da": 62.4, "depth_of_the_Al_under_the_highest_atom_Å": 5.68, "bonds_to_the_rest_Å": {"Al–Al": [2.75, 2.76, 2.78, 2.86, 2.87, 2.88, 2.94, 2.94], "Cl–Al": [2.18]}, "bonds_within_the_group_Å": {"Al–Cl": [2.59]}, "in_the_way": "Going straight, a kicked Al would pass 1.92 Å from Al 63. They're 3.85 Å apart at rest, and their covalent radii sum to 2.42. That atom is carried off too.", "Bader_charges_e": {"the_kicked_Al": 0.38, "the_whole_group": -0.46, "mean_of_the_atoms_that_hold_it": {"Al": 0.42}}}, "frozen_removal_energy": {"about": "The energy to take the kicked atoms far away with every atom frozen, theirs and the slab's, as single points on the r²SCAN structure. The slab and the free atoms are each neutral, and each the lowest that a few starting spins led to. The other methods start from r²SCAN's electronic states, and only rVV10 has long-range dispersion. Nothing relaxes, so it's more than a desorption energy.", "eV": {"r²SCAN": 4.96, "r²SCAN+rVV10": 5.32, "PBEsol": 4.92, "RPBE": 3.76}, "the_methods": "agree that it costs energy", "spread_eV": 1.56, "spread_%_of_r²SCAN's": 31.4, "moments_in_r²SCAN_μB": {"free AlCl": 0, "the slab that is left": 0.62}, "note": "The slab that is left has 0.5 μB in PBEsol and 0.5 μB in RPBE."}, "trials_in_r²SCAN": [{"kick_eV": 7.241, "outcome": "the Al turned back", "after_fs": 449, "steps_calculated": 127, "highest_rise_of_the_group's_centre_Å": 2.42, "drift_of_the_total_energy_%_of_the_kick": -2.4}, {"kick_eV": 9.051, "outcome": "the Al turned back", "after_fs": 387, "steps_calculated": 115, "highest_rise_of_the_group's_centre_Å": 2.83, "drift_of_the_total_energy_%_of_the_kick": -2.0}, {"kick_eV": 10.72, "outcome": "the Al lifted a chain or cluster that spans the cell", "kicked_atoms_that_the_Al_left_behind": ["Cl"], "after_fs": 638, "steps_calculated": 191, "highest_rise_of_the_group's_centre_Å": 9.68, "drift_of_the_total_energy_%_of_the_kick": -1.8}, {"kick_eV": 11.31, "outcome": "Al₄Cl₁₀ leaves", "after_fs": 528, "steps_calculated": 160, "highest_rise_of_the_group's_centre_Å": 7.92, "kinetic_energy_along_the_normal_eV": 0.71, "binding_that_remains_eV": 0.63, "spare_eV": 0.18, "drift_of_the_total_energy_%_of_the_kick": -1.6}], "the_slowest_flight_that_left": {"about": "In r²SCAN, after the kick of 11.31 eV. The rise, the kinetic energy and the pull are along the normal, for the centre of mass of the kicked atoms with any ligands that hung on them, less any that have broken away. Their moment is that within the PAW spheres, which hold only part of it.", "columns": ["fs", "rise_Å", "kinetic_energy_eV", "the_cell's_potential_energy_eV", "pull_back_eV_per_Å", "moment_μB"], "rows": [[8.97, 0.53, 10.71, 0.56, 2.07, 0.0], [18.46, 1.05, 9.14, 1.99, 4.05, 0.0], [28.52, 1.55, 6.57, 4.16, 6.09, 0.0], [41.18, 2.04, 3.58, 5.55, 5.38, 0.0], [59.81, 2.55, 1.76, 5.76, 1.73, 0.0], [83.73, 3.05, 1.1, 6.27, 1.35, 0.0], [114.27, 3.51, 0.46, 7.43, 1.34, 0.0], [183.5, 4.01, 0.15, 5.84, -0.46, 0.0], [231.84, 4.55, 0.69, 6.57, -0.52, 0.0], [266.79, 5.05, 0.48, 6.54, 0.33, 0.0], [305.74, 5.55, 0.6, 7.2, 0.82, 0.0], [344.7, 6.04, 0.66, 7.3, -1.19, 0.0], [377.68, 6.53, 0.46, 6.23, 1.37, 0.0], [420.14, 7.04, 0.47, 5.68, -0.05, 0.0], [470.41, 7.52, 0.32, 5.65, -0.64, 0.0]], "hardest_pull_eV_per_Å": 6.26, "at_a_rise_of_Å": 1.78, "as_Al₄Cl₁₀_comes_clear": {"angle_from_the_normal_deg": 16, "kinetic_energy_of_its_sideways_motion_eV": 0.06, "kinetic_energy_of_its_rotation_and_vibration_eV": 2.9, "kinetic_energy_of_the_slab_eV": 0.55, "largest_move_of_an_atom_of_the_slab_Å": 0.61}}, "tests_of_the_method": {"The frozen removal energy in r²SCAN on a shifted 4×4 mesh": {"eV": 4.86, "difference_eV": -0.09, "difference_%": -1.9}}, "structure": {"about": "In Å, with atoms counted from 0.", "cell": [[9.77, 0.0, 0.0], [-4.885, 8.461, 0.0], [0.0, 0.0, 28.9]], "symbols": ["Al", "Al", "Al", "Al", "Al", "Al", "Al", "Al", "Al", "Al", "Al", "Al", "Al", "Al", "Al", "Al", "Al", "Al", "Al", "Al", "Al", "Al", "Al", "Al", "Al", "Al", "Al", "Al", "Al", "Al", "Al", "Al", "Al", "Al", "Al", "Al", "Al", "Al", "Al", "Al", "Al", "Al", "Al", "Al", "Al", "Al", "Al", "Al", "Al", "Al", "Al", "Al", "Al", "Al", "Al", "Al", "Al", "Al", "Al", "Cl", "Cl", "Cl", "Cl", "Al", "Cl", "Cl", "Cl", "Cl", "Cl", "Cl", "Cl", "Cl"], "positions": [[-1.628, 2.82, 2.0], [-1.628, 5.64, 2.0], [-4.071, 7.051, 2.0], [0.814, 1.41, 2.0], [0.814, 4.23, 2.0], [3.256, 0.0, 2.0], [3.256, 2.82, 2.0], [3.256, 5.64, 2.0], [0.814, 7.051, 2.0], [5.699, 1.41, 2.0], [5.699, 4.23, 2.0], [8.141, 0.0, 2.0], [-0.814, 1.41, 4.303], [-0.814, 4.23, 4.303], [-3.256, 5.64, 4.303], [1.628, 0.0, 4.303], [1.628, 2.82, 4.303], [-0.814, 7.051, 4.303], [4.071, 1.41, 4.303], [4.071, 4.23, 4.303], [1.628, 5.64, 4.303], [6.513, 0.0, 4.303], [6.513, 2.82, 4.303], [4.071, 7.051, 4.303], [-0.028, -0.007, 6.624], [0.004, 2.817, 6.677], [-2.435, 4.213, 6.667], [-2.428, 7.019, 6.627], [2.44, 1.413, 6.673], [0.008, 5.627, 6.694], [4.879, -0.025, 6.683], [4.867, 2.793, 6.647], [2.439, 4.219, 6.684], [2.449, 7.026, 6.715], [7.324, 1.375, 6.629], [4.847, 5.614, 6.653], [-4.064, 7.064, 8.904], [0.784, 1.398, 8.993], [-1.65, 2.788, 8.984], [-1.575, 5.645, 9.01], [3.264, 0.038, 8.942], [0.873, 4.252, 9.145], [0.826, 7.065, 9.125], [5.712, 1.394, 8.981], [3.244, 2.843, 9.106], [3.253, 5.65, 9.157], [8.098, -0.011, 9.082], [5.66, 4.21, 8.978], [-5.637, 7.075, 11.267], [-0.839, 1.392, 11.444], [-0.786, 4.151, 11.336], [-3.276, 5.643, 11.118], [-3.263, 8.4, 11.443], [1.884, 3.431, 15.906], [-0.876, 7.11, 11.268], [4.136, 1.351, 11.297], [1.599, 2.66, 11.36], [5.609, 2.591, 15.663], [6.473, 2.895, 11.331], [6.084, 3.961, 14.056], [4.873, 0.786, 14.849], [2.322, 3.252, 13.742], [-0.181, 5.742, 12.974], [4.44, 7.976, 14.777], [3.888, 7.389, 16.679], [6.489, 7.791, 14.162], [7.095, 2.473, 17.119], [1.176, 1.657, 16.756], [0.819, 5.178, 16.287], [3.738, 9.893, 14.017], [3.951, 3.709, 16.747], [3.303, 6.603, 13.386]], "held_atoms": [0, 1, 2, 3, 4, 5, 6, 7, 8, 9, 10, 11, 12, 13, 14, 15, 16, 17, 18, 19, 20, 21, 22, 23], "kicked_atoms": [49, 69], "direction_of_the_kick": [0, 0, 1], "moves_of_over_0.2_Å_by_the_end_of_the_trial_at_11.31_eV": {"Al 36": [0.05, -0.13, 0.16], "Al 41": [-0.05, -0.04, 0.23], "Al 44": [-0.03, -0.08, 0.18], "Al 49": [1.33, 1.92, 8.72], "Al 50": [-0.01, -0.4, 0.28], "Al 53": [-2.98, -1.12, -0.37], "Al 54": [-0.08, -0.17, 0.13], "Al 55": [0.09, -0.19, -0.01], "Al 56": [0.03, -0.09, 0.22], "Al 57": [-1.53, 1.1, 2.59], "Cl 59": [2.47, -0.82, 4.93], "Cl 60": [-0.23, 0.98, 2.58], "Cl 61": [0.26, 0.45, -0.31], "Cl 62": [-0.01, -0.18, 0.1], "Al 63": [0.34, -1.05, 4.15], "Cl 64": [2.85, -0.76, 2.33], "Cl 65": [-1.58, 0.97, 2.21], "Cl 66": [-3.21, 1.96, 3.14], "Cl 67": [0.47, 2.07, 0.58], "Cl 68": [-0.32, 0.05, 5.19], "Cl 69": [2.5, 0.53, 7.31], "Cl 70": [0.44, 2.0, 0.24], "Cl 71": [-0.03, 0.97, 6.64]}}, "run_times": ["r²SCAN relaxation in VASP (72 atoms): 2,020 s on 32 vCPUs (AMD EPYC).", "single point in VASP (r²SCAN), 5 runs (58 to 72 atoms): 135 to 1,275 s each on 32 vCPUs (AMD EPYC, Intel Xeon).", "single points of a free atom or molecule in VASP, in several spin states (r²SCAN), 2 runs (2 to 14 atoms): 34 to 180 s each on 16 vCPUs (AMD EPYC).", "a leg of a r²SCAN trajectory in VASP, 9 runs (72 atoms): 609 to 9,110 s each on 32 vCPUs (AMD EPYC, Intel Xeon).", "single points in VASP (r²SCAN, r²SCAN+rVV10, PBEsol, RPBE), 2 runs (70 to 72 atoms): 346 to 892 s each on 32 vCPUs (AMD EPYC).", "single points of a free atom or molecule in VASP, in several spin states (r²SCAN, r²SCAN+rVV10, PBEsol, RPBE) (2 atoms): 54 s on 16 vCPUs (AMD EPYC).", "r²SCAN single point in VASP, with Bader's charges by critic2 (72 atoms): 189 s on 32 vCPUs (Intel Xeon)."]}